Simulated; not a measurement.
{"material": "amorphous Al₄₁Hf₃₅Ba₂₄ oxide", "family": "amorphous high-κ oxides", "design": {"base": "Al", "second": "Hf", "second_percent": 35, "third": "Ba", "third_percent": 24, "fourth": null, "fourth_percent": 0, "nitrogen": 0}, "nominal_atomic_percent": {"Al": 16.05, "Ba": 9.39, "Hf": 13.7, "O": 60.86}, "method": "One cell of this glass, which learned potentials quenched from the melt and DFT then relaxed. One cell's values scatter about the glass's. Springs kept the hot anions from pairing. So fast a quench leaves more disorder than a real glass has, and the composition may really crystallise or unmix. VASP then calculated the cells in r²SCAN+rVV10 at one k-point, without spin. A cell counts as relaxed if no force is over 0.15 eV/Å. A learned potential proposes how the ions follow a strain or a field, and directions in which it slides are pinned. That can leave one cell's modulus a fifth too high. The moduli are Voigt's averages, an upper bound. Neighbours are counted within 1.32 times the cation's usual distance to its three nearest anions, and their means are over the cations. The mean bond length averages each kind of bond's median. The formation energy is from the elements' crystals and molecules, whose runs had their own cutoff and k-meshes, with no correction. The electrons' responses are plain r²SCAN's. The spectrum is of independent electrons on a finer mesh, with the empty bands raised by HSE06's shift. Tauc's line is fitted where α is 30,000 to 200,000 per cm, and no gap is given where it ends well below the cells' lowest transitions. The index is at 633 nm, from ε∞ in a finite field, with that spectrum's dispersion.", "check_against_measurements": {"summary": "Against measurements on dense films and bulk glasses of oxides and oxynitrides, this method's mean error, and its root-mean-square error in a change, were: density 1% low and 5% (45 cases); Young's modulus 18% low and 21% (29 cases); index 1% high and 3% (34 cases); dielectric constant κ 3% low and 37% (76 cases); Tauc gap 13% low and 23% (31 cases, and 1 with no value). Over amorphous materials of all sorts, they were 1% high and 2% for 50 bond lengths, and 1% high and 13% for 53 coordination numbers. No formation energy or thermal conductivity was compared.", "properties": {"density": {"bar": "met", "least_change_taken_as_resolved": "12%"}, "Young's modulus": {"bar": "missed, with an error in a change of 21% (23% among films), against a bar of 11% and 64% for predicting no change", "least_change_taken_as_resolved": "26%"}, "refractive index": {"bar": "missed, with an error in a change of 4.1% among films, against a bar of 3.5% and 19% for predicting no change", "least_change_taken_as_resolved": "7%"}, "dielectric constant κ": {"bar": "missed, with an error in a change of 37% (45% among films), against a bar of 15% and 90% for predicting no change", "least_change_taken_as_resolved": "57%"}, "Tauc gap": {"bar": "missed, with an error in a change of 23%, against a bar of 9% and 39% for predicting no change", "least_change_taken_as_resolved": "26%"}, "mean bond length": {"bar": "missed, with an error in a change of 2.7% among films, against a bar of 2% and 22% for predicting no change", "least_change_taken_as_resolved": "4%"}, "mean coordination number": {"bar": "missed, with an error in a change of 13% (15% among films), against a bar of 10% and 69% for predicting no change", "least_change_taken_as_resolved": "17%"}}}, "atoms_in_the_cell": {"Al": 16, "Ba": 10, "Hf": 13, "O": 60}, "density_g_per_cm3": 5.986, "youngs_modulus_gpa": 84.207, "mean_coordination": 5.59, "mean_bond_length_angstrom": 2.24, "formation_energy_ev_per_atom": -3.428, "bulk_modulus_gpa": 84.623, "shear_modulus_gpa": 31.558, "failures": [], "structure_from_the_learned_potential": {"cubic_cell_side_angstrom": 11.236, "positions_angstrom": {"Al": [[9.829, 5.716, 6.427], [2.309, 10.197, 5.205], [8.637, 8.586, 6.092], [10.079, 5.514, 9.31], [4.986, 0.64, 3.982], [4.045, 2.841, 2.535], [2.441, 5.636, 2.438], [8.247, 10.356, 11.18], [5.464, 9.408, 4.865], [1.2, 2.981, 3.112], [6.177, 8.996, 9.824], [8.746, 8.188, 9.272], [2.916, 7.275, 5.149], [8.284, 3.75, 0.633], [1.311, 0.521, 9.431], [10.442, 2.989, 6.861]], "Ba": [[7.523, 0.174, 7.344], [9.751, 6.846, 0.925], [2.363, 3.585, 10.994], [1.421, 10.987, 1.463], [6.803, 6.644, 3.735], [5.26, 6.81, 7.484], [11.184, 8.082, 3.787], [0.55, 8.88, 8.017], [7.395, 3.119, 4.639], [5.696, 5.746, 0.066]], "Hf": [[3.818, 4.204, 5.147], [9.309, 1.332, 1.932], [2.39, 7.875, 11.172], [1.687, 5.376, 8.107], [5.95, 1.666, 0.445], [8.02, 10.063, 3.365], [4.118, 11.196, 9.258], [7.747, 3.87, 8.763], [10.217, 1.834, 10.097], [1.906, 1.933, 6.593], [5.153, 9.827, 1.434], [10.58, 0.324, 4.478], [4.847, 2.896, 8.26]], "O": [[9.882, 2.896, 0.684], [8.93, 5.346, 7.926], [7.391, 10.774, 1.464], [3.764, 2.76, 6.54], [7.417, 2.715, 10.503], [0.835, 1.573, 10.787], [0.158, 6.221, 7.032], [4.968, 3.23, 1.119], [3.318, 9.203, 1.201], [1.927, 11.19, 6.545], [8.622, 8.266, 2.948], [6.001, 9.117, 3.15], [10.923, 0.358, 8.861], [5.6, 4.922, 5.423], [4.537, 7.918, 5.192], [2.918, 5.777, 6.163], [0.828, 3.459, 7.371], [2.556, 1.432, 8.606], [9.135, 7.008, 5.496], [7.566, 2.351, 1.756], [2.198, 7.064, 9.239], [10.929, 1.511, 6.037], [2.263, 6.892, 3.595], [8.687, 0.993, 3.92], [3.94, 10.545, 4.587], [6.808, 2.779, 7.378], [9.479, 2.64, 8.344], [8.919, 8.827, 10.924], [5.074, 11.083, 11.052], [1.05, 4.573, 2.358], [3.006, 6.183, 0.83], [3.722, 4.559, 3.104], [4.784, 2.389, 4.097], [2.476, 2.187, 2.141], [7.693, 5.106, 1.624], [2.204, 10.326, 9.904], [5.934, 4.622, 8.978], [9.366, 0.466, 0.007], [0.765, 8.145, 0.826], [9.075, 8.978, 7.727], [7.071, 7.613, 9.18], [3.329, 4.34, 8.651], [1.889, 8.57, 5.711], [0.398, 4.78, 9.591], [1.938, 2.94, 4.745], [1.039, 10.542, 4.02], [9.442, 9.915, 5.136], [9.955, 10.654, 2.524], [10.171, 7.199, 9.522], [6.943, 8.79, 5.73], [5.121, 0.794, 7.817], [11.05, 1.838, 3.028], [4.681, 2.054, 10.071], [9.671, 4.093, 5.747], [5.818, 8.404, 0.218], [6.393, 11.109, 4.707], [4.96, 0.633, 2.209], [8.85, 4.819, 10.419], [4.76, 9.315, 8.854], [7.242, 10.425, 9.743]]}}, "structure_relaxed_by_dft": {"cubic_cell_side_angstrom": 11.215, "positions_angstrom": {"Al": [[9.819, 5.707, 6.401], [2.303, 10.171, 5.207], [8.611, 8.568, 6.083], [10.069, 5.498, 9.295], [4.981, 0.64, 3.995], [4.048, 2.813, 2.527], [2.433, 5.622, 2.422], [8.244, 10.351, 11.159], [5.448, 9.382, 4.87], [1.198, 2.97, 3.103], [6.176, 8.987, 9.812], [8.743, 8.172, 9.258], [2.895, 7.251, 5.138], [8.266, 3.742, 0.627], [1.314, 0.515, 9.419], [10.42, 2.981, 6.839]], "Ba": [[7.535, 0.181, 7.325], [9.714, 6.831, 0.933], [2.374, 3.573, 10.973], [1.383, 10.955, 1.46], [6.781, 6.634, 3.718], [5.243, 6.8, 7.473], [11.148, 8.076, 3.77], [0.548, 8.881, 7.992], [7.378, 3.126, 4.628], [5.68, 5.739, 0.062]], "Hf": [[3.801, 4.187, 5.129], [9.3, 1.34, 1.928], [2.375, 7.876, 11.145], [1.691, 5.373, 8.082], [5.95, 1.651, 0.448], [7.986, 10.066, 3.359], [4.116, 11.178, 9.238], [7.735, 3.87, 8.747], [10.206, 1.853, 10.077], [1.898, 1.922, 6.589], [5.136, 9.813, 1.437], [10.555, 0.32, 4.467], [4.845, 2.885, 8.23]], "O": [[9.872, 2.904, 0.682], [8.929, 5.329, 7.905], [7.369, 10.774, 1.45], [3.747, 2.753, 6.524], [7.418, 2.702, 10.478], [0.844, 1.565, 10.775], [0.167, 6.216, 7.002], [4.963, 3.219, 1.11], [3.302, 9.19, 1.199], [1.912, 11.152, 6.555], [8.595, 8.26, 2.948], [5.985, 9.102, 3.153], [10.905, 0.366, 8.846], [5.583, 4.911, 5.43], [4.517, 7.893, 5.175], [2.903, 5.758, 6.154], [0.825, 3.451, 7.356], [2.559, 1.429, 8.594], [9.105, 6.994, 5.479], [7.554, 2.357, 1.752], [2.196, 7.059, 9.216], [10.904, 1.499, 6.031], [2.246, 6.872, 3.582], [8.666, 0.99, 3.911], [3.936, 10.526, 4.603], [6.799, 2.773, 7.355], [9.451, 2.629, 8.315], [8.913, 8.821, 10.903], [5.062, 11.054, 11.039], [1.047, 4.555, 2.336], [3.003, 6.184, 0.821], [3.711, 4.539, 3.085], [4.777, 2.389, 4.103], [2.472, 2.163, 2.144], [7.667, 5.097, 1.616], [2.207, 10.296, 9.89], [5.919, 4.616, 8.956], [9.372, 0.469, 0.014], [0.75, 8.134, 0.839], [9.063, 8.964, 7.713], [7.07, 7.603, 9.169], [3.322, 4.326, 8.629], [1.874, 8.545, 5.703], [0.4, 4.752, 9.573], [1.927, 2.935, 4.738], [1.037, 10.52, 4.023], [9.405, 9.901, 5.131], [9.938, 10.638, 2.523], [10.165, 7.182, 9.506], [6.912, 8.763, 5.747], [5.108, 0.783, 7.778], [11.033, 1.832, 3.029], [4.697, 2.034, 10.04], [9.667, 4.088, 5.714], [5.818, 8.394, 0.227], [6.397, 11.076, 4.693], [4.957, 0.641, 2.219], [8.827, 4.812, 10.396], [4.755, 9.294, 8.842], [7.23, 10.428, 9.728]]}}, "run_times": ["melt and quench on the learned potential PET-MAD-S 1.6 (with VASP's single points, to correct its pressure), 6 runs (97 to 102 atoms): 4,627 to 5,818 s each on 4 vCPUs (AMD EPYC).", "r²SCAN+rVV10 relaxation in VASP, 6 runs (97 to 102 atoms): 192 to 704 s each on 16 vCPUs (AMD EPYC, Intel Xeon).", "r²SCAN response to a field in VASP, 4 runs (97 to 102 atoms): 839 to 1,440 s each on 16 vCPUs (AMD EPYC, Intel Xeon).", "r²SCAN+rVV10 force constants in VASP, 4 runs (97 to 102 atoms): 273 to 765 s each on 16 vCPUs (AMD EPYC).", "r²SCAN+rVV10 elastic constants in VASP, 6 runs (97 to 102 atoms): 668 to 1,399 s each on 16 vCPUs (AMD EPYC, Intel Xeon).", "HSE06 levels in VASP, 4 runs (97 to 102 atoms): 159 to 359 s each on 16 vCPUs (AMD EPYC).", "r²SCAN optical spectrum in VASP, 4 runs (97 to 102 atoms): 380 to 1,371 s each on 16 vCPUs (AMD EPYC, Intel Xeon)."]}